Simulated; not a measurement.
{"formula": "Y3In3ZrSe8", "space_group": "R-3m", "property": "dielectric response", "method": {"name": "r²SCAN perturbation theory for the field, and r²SCAN+rVV10 finite displacements for the vibrations, at 0 K", "program": "dft", "known_error": "In our tests against measurements, in r²SCAN, electronic permittivities were typically 5% off (81 crystals)."}, "caution": "Some of these results are doubtful; see the notes after them.", "values": {"static_permittivity": null, "electronic_permittivity": null, "ionic_permittivity": null, "refractive_index": null, "principal_refractive_indices": null, "birefringence": null, "reflectance_below_the_gap": null, "electronic_polarisability_Å3_per_formula_unit": null, "static_permittivity_tensor": null, "electronic_permittivity_tensor": null, "born_charges_e": null, "infrared_active_frequencies_cm-1": null, "permittivity_that_each_adds": null, "other_optical_frequencies_cm-1": null, "highest_polar_longitudinal_frequency_cm-1": null}, "structure": {"cell": {"a": 8.073, "c": 22.926}, "sites": [["Y", "9d", 0.5, 0, 0.5], ["In", "9e", 0.5, 0, 0], ["Zr", "3b", 0, 0, 0.5], ["Se", "6c", 0, 0, 0.2372], ["Se", "18h", 0.1591, 0.8409, 0.5689]], "relaxed_in": "r²SCAN+rVV10", "starting_structure": "a calculated one from the Alexandria database"}, "ground_state": {"method": "r²SCAN+rVV10", "program": "dft", "energy_above_hull_meV_per_atom": 34, "magnetic_order": "none"}, "notes_on_the_results": {"notes": ["The numbers that follow are only as calculated, and are too unsure to count as results. In r²SCAN+rVV10 the least direct gap is only 0.20 eV, under our limit of 0.3 eV, below which the response to a field may not be converged.", "Electronic permittivity ε∞, with the ions held: 8.14 in the plane of a and b and 10.04 along c, with a mean of 8.78. Well below the gap and above the vibrations, the mean gives a refractive index of 2.962, and the birefringence is 0.314, with the higher index for a field along c. The least direct gap is only 0.20 eV in r²SCAN+rVV10, whose gaps are usually too narrow, so the electronic permittivity and the figures that grow with it may be too large. In our tests r²SCAN's ε∞ was 7% above measurement in GaAs, but 29% in Cu₂O, whose band edge has d states.", "Born charges in e, as means over directions: Y +3.70 (principal values +1.91, +3.78 and +5.40), In +2.51 (principal values +1.42, +2.07 and +4.04), Zr +4.80, Se1 −3.00, Se2 −2.90.", "Static permittivity, with the ions free and the cell held: 21.8 in the plane of a and b and 35.2 along c, with a mean of 26.3. Of the 17.5 that the ions add to the mean permittivity, 7.23 comes from the vibration at 68 cm⁻¹ (kinetic energy 72% In and 27% Se), 3.93 from that at 136 cm⁻¹ (44% Se, 35% Zr and 19% Y) and 2.45 from that at 158 cm⁻¹ (51% Y and 49% Se). The lowest vibration that adds 0.1 or more is at 40 cm⁻¹ (99% In), and adds 0.18. The polar vibrations' mean frequency, weighted by what each adds and taken over inverse squares, is 76 cm⁻¹.", "Optical vibrations at Γ, without the longitudinal shift, run from 36 to 220 cm⁻¹, and number 42. The lowest optical vibration's kinetic energy is 96% In, and the highest one's 41% Y, 31% Zr and 24% Se. With the field that a long polar wave brings, the highest frequency in any direction is 241 cm⁻¹, and that vibration's kinetic energy is 37% Y, 35% Se and 29% Zr.", "The remaining notes are on the crystal's structure and ground state.", "In r²SCAN+rVV10, a gap as narrow as this crystal's is often half the real one, or less."]}, "run_times": {"this_property": ["r²SCAN+rVV10 finite-difference Γ-point phonons with their ground state (15 atoms, 108 k-points): 6.3 min on 16 vCPUs (Intel Xeon).", "r²SCAN DFPT permittivity and Born charges with their ground state (15 atoms, 108 k-points, 6×6×6 k-mesh for the density and further k-points of its own for the field's response): 1.8 min on 16 vCPUs (Intel Xeon).", "Together these used 2.1 vCPU-hours."]}}